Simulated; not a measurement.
{"formula": "La2CoSe", "space_group": "Cmcm", "property": "orbital make-up of the electronic states", "method": {"name": "r²SCAN+rVV10, with Löwdin's projections of the states", "program": "our DFT code", "known_error": "In our tests on 61 crystals, our DFT code and VASP agreed within 0.05 eV on a centre and 1 point on a share nine times in ten, but another choice of orbitals often changes a share by 10 to 60% of itself, and typically moves a centre by 0.1 eV, or by 0.3 for an early metal's d and 0.7 for a metal's p."}, "notes": ["Our DFT code projects the states on free atoms' orbitals, made orthogonal by Löwdin's method, and our own script averages over energy, so counts and shares are approximate.", "A shell's centre is the mean energy of the middle 80% of its filled states, over all its element's atoms, and its marks are the means around their 10% and 90% points. Its count includes its share of the bonds, so a formally empty shell has one too.", "Energies are from the Fermi level, and states are counted down to −12 eV, or −17 for La 5d and Se 4p. A shell may have gaps between its marks, so its centre is a mean and needn't be a level. Weight in a distant band can pull a mark far out, and the centre too.", "Densities of states are of both spins, and are converged to about 5%, except beside narrow peaks and in dips. Those at the Fermi level are averaged over about 0.1 eV, so beside a steep edge they take in its tail.", "The rest of the states lies in shells that aren't named, such as most elements' outer s, or in no orbital, as between the atoms. Most metals' empty p shells aren't projected on, so their neighbours' counts and shares take in part of that weight.", "The d shell of La is wide enough to take in part of the neighbours' states, so its weight in the filled states and at the Fermi level can be too high.", "The f shell of La is empty in the free atom, so its count is mixed in from other states, and its weight in the filled states and at the Fermi level depends much on the projection.", "These states are calculated without spin–orbit coupling, which would split Se 4p.", "The remaining notes are on the crystal's structure and ground state.", "r²SCAN+rVV10 can give a metal moments that are too large, or that the real one lacks, and can choose the wrong order."], "caution": "The crystal's structure or ground state is in some doubt; see the notes after the results.", "values": {"filled_shells": {"La 5d": {"electrons_per_atom": 2.2, "centre_eV": -2.24, "lower_mark_eV": -6.4, "upper_mark_eV": -0.3}, "La 4f": {"electrons_per_atom": 0.2, "centre_eV": -1.94, "lower_mark_eV": -4.5, "upper_mark_eV": -0.2}, "Co 3d": {"electrons_per_atom": 7.8, "centre_eV": -2.03, "lower_mark_eV": -3.5, "upper_mark_eV": -0.7}, "Se 4p": {"electrons_per_atom": 4.4, "centre_eV": -4.41, "lower_mark_eV": -5.2, "upper_mark_eV": -3.7}}, "states_at_the_fermi_level_per_eV_per_atom": 0.38, "mean_states_per_eV_per_atom_in_ranges_from_the_fermi_level": {"−1.5 to 0 eV": 0.86, "−0.3 to 0 eV": 0.66, "0 to 0.3 eV": 0.48, "0 to 1.5 eV": 1.15}, "shares_at_the_fermi_level_percent": {"La 5d": 60, "Co 3d": 19, "La 4f": 10, "Se 4p": 3, "the rest": 9}, "states_at_the_fermi_level_per_eV_per_atom_of_its_element": {"La 5d": 0.46, "La 4f": 0.076, "Co 3d": 0.29, "Se 4p": 0.042}}, "structure": {"cell": {"a": 4.255, "b": 24.508, "c": 4.186}, "sites": [["La", "4c", 0, 0.0638, 0.25], ["La", "4c", 0, 0.313, 0.25], ["Co", "4c", 0, 0.48, 0.25], ["Se", "4c", 0, 0.1897, 0.25]], "relaxed_in": "r²SCAN+rVV10", "starting_structure": "a calculated one from the Alexandria database"}, "ground_state": {"method": "r²SCAN+rVV10", "program": "our DFT code", "energy_above_hull_meV_per_atom": 98, "magnetic_order": "antiferromagnetic"}, "notes_on_the_results": {"notes": ["Within 1.5 eV of the Fermi level the density of states, per eV and atom and averaged over about 0.1 eV, is highest (2.55) at the upper end of that range. Within 1.5 eV of the Fermi level it is lowest (0.38) at the Fermi level.", "The remaining notes are on the crystal's structure and ground state.", "In its magnetic order, a distortion shifts atoms by up to 0.01 Å, which is averaged out in the structure that is given."]}, "run_times": {"this_property": ["Our DFT code, r²SCAN+rVV10 single point with density of states (16 atoms, 135 k-points, 768-point k-mesh for the density of states, spin-polarised): 7.0 min on 16 vCPUs (AMD EPYC)."]}}